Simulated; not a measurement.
{"reaction": "[Fe(H₂O)₆]³⁺ + NH₂OH ⇌ [Fe(NH₂OH)(H₂O)₅]³⁺ + H₂O", "what": "Binding of NH₂OH, to give Fe(III) with 1 × hydroxylamine, at a net charge of +3", "ligand": {"name": "hydroxylamine", "as_a_neutral_molecule": "NH₂OH", "SMILES_without_its_movable_protons,_and_with_its_donors_numbered": "[NH2:1][O-:2]"}, "about": "An equilibrium in water at 25 °C and infinite dilution, of the sort that decides what wet etches, cleans and polishes dissolve and keep in solution. A complex here has one central atom, and is given in its lowest form found, with whatever number of bound waters that has. Ions and ligands are crossed to fill series, so many of these species would really precipitate, polymerise or react further, or form too slowly to be seen, and none of that is considered.", "series": ["Binding of NH₂OH, to give M(III) with 1 × hydroxylamine, at a net charge of +3", "Binding of L, with a charge of 0, to give Fe(III) with 1 × L, at a net charge of +3", "Binding of NH₂OH, to give Fe(III) with n × hydroxylamine, at a net charge of +3"], "method": {"solvent": "There are two models of the water, both inside a continuum. The fuller one gives each solute 12 explicit outer waters, beyond any that are bound to its centre. The other has no outer waters. The continuum has no hydrogen bonds, and hydrates small or highly charged ions too weakly, so without outer waters a reaction that neutralises charge is often too favourable by many powers of ten.", "structures": "The learned potential OrbMol-v2, with a cheap continuum and corrections from DFT, searched the number of bound waters, the donors, the protons' places, the shape and the conformation. The lowest forms were then relaxed in B3LYP-D4 by PySCF, in C-PCM water with SMD's radii, with def2-SVP on H to F, def2-TZVP on heavier atoms (less the main groups' f functions), and diffuse functions on N, chalcogens and halogens. They were ranked by their free energy in ωB97M-V, the main method, less 8 kJ/mol for each bound water, which is our estimate of its gain from outer waters. The lowest was given outer waters, as were any close second and any likely form with one or two more bound waters, which may last only among outer ones. The lowest of those was then taken, by that method and the potential's vibrations, or by DFT's own where those were in doubt. It's used in every method. The model with no outer waters uses the form from which that cluster was begun, which needn't be its own lowest. Except under its clusters, a species is described below as it is with no outer waters.", "outer_waters": "The learned potential searched about 250 arrangements of the outer waters on that form, and B3LYP-D4 relaxed the whole of the likeliest cluster in which the solute keeps its protons and ligands. Its vibrations are from one-sided differences of DFT's forces, less the potential's estimate of their anharmonic error. A solute X has the chemical potential of X(H₂O)₁₂, less that of (H₂O)₁₂ at a twelfth of the liquid's concentration. One minimum so stands for the liquid's many arrangements. Bound waters may come off as it relaxes, which leaves more than 12 outer ones, and those further ones are subtracted at water's own chemical potential. The solute's conformation isn't searched again among the waters, so it may keep an inner hydrogen bond that they would really open. A free ligand, or an ion with only water's ligands, usually has the mean of two or three independent searches. Any CCSD(T) value with outer waters is ωB97M-V's, plus what CCSD(T) changes in the reaction without them, in which each proton is for this counted as H₃O⁺ less H₂O. There is none if a species has another form among the waters.", "free_energies": "All methods share the terms for nuclear motion: a rigid rotor with B3LYP-D4's unscaled harmonic vibrations, from differences of its forces, with Grimme's free-rotor entropy for modes under about 100 cm⁻¹. Small imaginary wavenumbers, which waters' nearly free turns often give, count as real. The terms include the spin's multiplicity and the symmetry number, which for a complex and its clusters is that of its donors on the nearest ideal polyhedron, halved if it's chiral and its ligand isn't. A linear complex has the whole molecule's, if that is larger. Other forms, conformers and orbital degeneracy aren't counted. Solutes are at 1 mol/L, and water is the pure liquid.", "stand_ins": "So it searched again, with a closed-shell element standing in for the centre, for the forms of [Fe(NH₂OH)(H₂O)₅]³⁺. DFT relaxed both results with the real element, and the second was taken if it was clearly lower or a new form.", "energies": "Final energies are single points by PySCF, in the def2-TZVPD basis with density fitting, in SMD's continuum of water at 25 °C, with SMD18's radii for Br and I and at least 2 Å for each metal. Elements past Kr have def2's scalar-relativistic core potentials, and there is no other relativity, no spin–orbit coupling and no counterpoise correction. The second continuum is C-PCM, with 1.2 times the van der Waals radii (1.32 Å for H, and at least 2.4 Å for metals) and no surface tensions. The values in a vacuum are on the same structures. There most ions with two or more negative charges don't bind their last electrons, which only the basis holds in. Open shells are unrestricted. Several fillings of the centre's open shell were tried where its levels lie close.", "water": "With outer waters, a water molecule's chemical potential is the step from (H₂O)₁₂ to (H₂O)₁₃, by the means of about 16 searches of each. Without them, it's that of one molecule in the continuum, at 55.34 mol/L.", "properties": "Charges, spins and Wiberg's bond orders are of ωB97M-V's orbitals in SMD, in intrinsic atomic orbitals that are built on the free atoms' Hartree–Fock orbitals. The frontier levels are that calculation's too, where the lowest empty one is often a diffuse state, and the dipole is about the centre of mass.", "tests": "Of 464 species that were searched again with twice the starts, 13 came out over 14 kJ/mol lower with outer waters, which is 2.5 powers of ten in a constant, and 13 as much higher. The largest fall was 25 kJ/mol. Of 925 searches of outer waters on ions that had several, 1 ended over 25 kJ/mol above their middle one, or the lower of two. Such a stray is left out, but wouldn't be noticed in a complex with a ligand, which nearly always has only one. In 189 reactions with no outer waters, ωB97M-V/def2-QZVPPD was 2.9 kJ/mol from the main method on average (4.2% of their free energies' mean size). In 189 reactions with no outer waters, ωB97M-V by Psi4 was 0.9 kJ/mol from the main method on average (1.3% of their free energies' mean size).", "runs": "The runs below include those on rival forms, whose warnings needn't apply to the forms that are used."}, "results": [{"model": "with 12 outer waters", "equation": "[Fe(H₂O)₆]³⁺ + NH₂OH ⇌ [Fe(NH₂OH)(H₂O)₅]³⁺ + H₂O", "known_error": "Against 553 binding constants that were measured, or follow from measured constants, ωB97M-V's values with 12 outer waters were 2.5 powers of ten off on average (50% of their mean size), with a mean error of +1.8. The other methods' average misses were: PBE0-D3(BJ) 3.3, r²SCAN-D4 2.9, CCSD(T) 2.5 (on 131). Between like-charged cases that differ only in the ion or the ligand, the 2741 changes were off by 67% of their measured mean size, and 92% of the 1754 of a power of ten or more had the right sign. Within one oxidation state, the 2708 changes were off by 67% of their measured mean size, and 92% of the 1736 of a power of ten or more had the right sign. The check of ωB97M-V, whose marks were 2 powers of ten, 50% and 85%, was missed. For the 270 with a ligand that we class, like this one, as binding by one donor, the mean error was +0.3, with a standard deviation of 1.9. For the 19 with this ion, the mean error was +2.4, with a standard deviation of 4.2. Too few have this case's charges or this ligand to give an error for those.", "scatter": "Independent searches of one solute's outer waters scatter by about 6 kJ/mol, which here is a standard deviation of about 1.3 in the value.", "log₁₀ K of binding": {"ωB97M-V": 5.0, "PBE0-D3(BJ)": 6.6, "r²SCAN-D4": 6.4}, "agreement": "The 3 methods agree in sign, and span 1.6, or 32% of ωB97M-V's value. They share the structures and the model of the water, whose errors aren't in that spread."}, {"model": "with no outer waters", "equation": "[Fe(H₂O)₆]³⁺ + NH₂OH ⇌ [Fe(NH₂OH)(H₂O)₅]³⁺ + H₂O", "known_error": "Against 553 binding constants that were measured, or follow from measured constants, ωB97M-V's values with no outer waters were 9.3 powers of ten off on average (185% of their mean size), with a mean error of +9.3. The other methods' average misses were: PBE0-D3(BJ) 10.0, r²SCAN-D4 10.1, LC-ωPBE-D3(BJ) 10.4, CCSD(T) 9.1 (on 188). Between like-charged cases that differ only in the ion or the ligand, the 2741 changes were off by 121% of their measured mean size, and 93% of the 1754 of a power of ten or more had the right sign. Within one oxidation state, the 2708 changes were off by 120% of their measured mean size, and 93% of the 1736 of a power of ten or more had the right sign. The check of ωB97M-V, whose marks were 2 powers of ten, 50% and 85%, was missed. For the 270 with a ligand that we class, like this one, as binding by one donor, the mean error was +6.9, with a standard deviation of 5.1. For the 19 with this ion, the mean error was +18.2, with a standard deviation of 9.7. Too few have this case's charges or this ligand to give an error for those.", "log₁₀ K of binding": {"ωB97M-V": 7.6, "PBE0-D3(BJ)": 9.0, "r²SCAN-D4": 10.1, "LC-ωPBE-D3(BJ)": 8.9}, "agreement": "The 4 methods agree in sign, and span 2.5, or 33% of ωB97M-V's value. They share the structures and the model of the water, whose errors aren't in that spread.", "in_another_continuum": {"ωB97M-V in C-PCM": 10.6}}], "free_energy's_parts_kJ_per_mol": {"ωB97M-V energy in a vacuum": -149.9, "ωB97M-V SMD solvation": 88.4, "B3LYP-D4 nuclear motion, with spin and symmetry": 17.9, "total with no outer waters": -43.6, "ωB97M-V change to the model with outer waters": 14.9, "total with 12 outer waters": -28.8}, "species": [{"species": "[Fe(H₂O)₆]³⁺", "spin": "sextet", "spins_tried": ["sextet"], "ωB97M-V_⟨S²⟩": 8.754, "coordination_number": 6, "shape": "octahedral", "bonds_to_the_centre": [{"donor": "H₂O", "B3LYP-D4_lengths_Å": [2.031, 2.032, 2.033, 2.034, 2.035, 2.036], "ωB97M-V_bond_orders": [0.27, 0.26, 0.27, 0.27, 0.27, 0.27]}], "ωB97M-V_charges_e": {"Fe": 2.03, "H₂O, on average": 0.16}, "ωB97M-V_spin_on_the_centre": 4.42, "most_positive_proton": {"on": "O", "ωB97M-V_charge_e": 0.46, "B3LYP-D4_bond_length_Å": 0.974}, "ωB97M-V_levels_eV": {"highest filled": -12.939, "lowest empty": -2.692}, "ωB97M-V_dipole_D": 3.85, "ωB97M-V_SMD_solvation_energy_kJ_per_mol": -1959.8, "B3LYP-D4_zero_point_energy_kJ_per_mol": 389.2, "symmetry_number": 24, "searched": {"relaxations by the learned potential": 264, "constitutions ranked by DFT": 7, "forms that DFT began to relax": 4}, "its_clusters_with_outer_waters": [{"hydrogen_bonds_given_to_the_outer_waters": 12, "hydrogen_bonds_taken_from_them": 2, "ωB97M-V_charge_on_them_e": 1.03, "B3LYP-D4_bonds_to_the_centre_Å": {"H₂O": [2.023, 2.024, 2.038, 2.044, 2.055, 2.057]}, "ωB97M-V_chemical_potential_less_that_with_no_outer_waters_kJ_per_mol": -102.1}, {"hydrogen_bonds_given_to_the_outer_waters": 12, "hydrogen_bonds_taken_from_them": 1, "ωB97M-V_charge_on_them_e": 1.04, "B3LYP-D4_bonds_to_the_centre_Å": {"H₂O": [2.01, 2.022, 2.025, 2.03, 2.066, 2.083]}, "ωB97M-V_chemical_potential_less_that_with_no_outer_waters_kJ_per_mol": -101.3}, {"hydrogen_bonds_given_to_the_outer_waters": 12, "hydrogen_bonds_taken_from_them": 1, "ωB97M-V_charge_on_them_e": 1.06, "B3LYP-D4_bonds_to_the_centre_Å": {"H₂O": [2.021, 2.022, 2.025, 2.046, 2.066, 2.074]}, "ωB97M-V_chemical_potential_less_that_with_no_outer_waters_kJ_per_mol": -102.6}]}, {"species": "NH₂OH", "spin": "singlet", "the_ligands'_movable_protons_are_on": {"O on N": 1}, "most_positive_proton": {"on": "O", "ωB97M-V_charge_e": 0.421, "B3LYP-D4_bond_length_Å": 0.969}, "ωB97M-V_most_negative_donor's_charge_e": -0.55, "ωB97M-V_levels_eV": {"highest filled": -10.035, "lowest empty": 1.509}, "ωB97M-V_dipole_D": 0.78, "ωB97M-V_SMD_solvation_energy_kJ_per_mol": -21.9, "B3LYP-D4_zero_point_energy_kJ_per_mol": 104.1, "symmetry_number": 1, "searched": {"relaxations by the learned potential": 132, "constitutions ranked by DFT": 2, "forms that DFT began to relax": 3}, "its_clusters_with_outer_waters": [{"hydrogen_bonds_given_to_the_outer_waters": 2, "hydrogen_bonds_taken_from_them": 2, "ωB97M-V_charge_on_them_e": -0.06, "ωB97M-V_chemical_potential_less_that_with_no_outer_waters_kJ_per_mol": 6.5}, {"hydrogen_bonds_given_to_the_outer_waters": 2, "hydrogen_bonds_taken_from_them": 2, "ωB97M-V_charge_on_them_e": -0.05, "ωB97M-V_chemical_potential_less_that_with_no_outer_waters_kJ_per_mol": 9.8}, {"hydrogen_bonds_given_to_the_outer_waters": 1, "hydrogen_bonds_taken_from_them": 2, "ωB97M-V_charge_on_them_e": -0.06, "ωB97M-V_chemical_potential_less_that_with_no_outer_waters_kJ_per_mol": 15.2}]}, {"species": "[Fe(NH₂OH)(H₂O)₅]³⁺", "spin": "sextet", "spins_tried": ["sextet"], "ωB97M-V_⟨S²⟩": 8.756, "coordination_number": 6, "shape": "octahedral", "opposite_each_other": ["H₂O and H₂O", "H₂O and H₂O", "H₂O and O on N of NH₂OH"], "bonds_to_the_centre": [{"donor": "O on N of NH₂OH", "B3LYP-D4_lengths_Å": [1.902], "ωB97M-V_bond_orders": [0.54]}, {"donor": "H₂O", "B3LYP-D4_lengths_Å": [2.05, 2.055, 2.057, 2.088, 2.097], "ωB97M-V_bond_orders": [0.24, 0.25, 0.24, 0.21, 0.22]}], "ωB97M-V_charges_e": {"Fe": 1.95, "NH₂OH": 0.32, "H₂O, on average": 0.15}, "ωB97M-V_spin_on_the_centre": 4.35, "the_ligands'_movable_protons_are_on": {"amine N": 1}, "most_positive_proton": {"on": "O", "ωB97M-V_charge_e": 0.455, "B3LYP-D4_bond_length_Å": 0.974}, "ωB97M-V_levels_eV": {"highest filled": -11.829, "lowest empty": -2.167}, "ωB97M-V_dipole_D": 2.73, "ωB97M-V_SMD_solvation_energy_kJ_per_mol": -1862.5, "B3LYP-D4_zero_point_energy_kJ_per_mol": 441.1, "symmetry_number": 4, "searched": {"relaxations by the learned potential": 704, "constitutions ranked by DFT": 56, "forms that DFT began to relax": 12}, "other_forms": [{"form": "[Fe(NH₂OH)(H₂O)₆]³⁺", "spin": "sextet", "shape": "capped octahedral", "donors": {"O on N of NH₂OH": 1, "H₂O": 6}, "the_ligands'_movable_protons_are_on": {"amine N": 1}, "free_energy_above_it_with_no_outer_waters_kJ_per_mol": {"ωB97M-V": 42.2, "PBE0-D3(BJ)": 47.9, "r²SCAN-D4": 35.8, "LC-ωPBE-D3(BJ)": 51.4}}], "B3LYP-D4_harmonic_wavenumbers_cm⁻¹": "51 87 94 106 106 133 142 150 151 162 171 184 187 202 213 271 282 301 303 328 350 360 384 406 422 426 448 464 619 622 637 642 651 1104 1198 1204 1520 1560 1565 1565 1566 1568 1569 1576 3292 3397 3439 3711 3714 3718 3720 3724 3787 3795 3799 3800 3800", "B3LYP-D4_atoms_Å": "Fe 0.000 0.000 0.000; N -0.274 2.541 1.426; O -0.056 1.888 0.229; H -1.067 3.196 1.328; H -0.489 1.862 2.183; O 0.009 -2.087 -0.072; O -1.999 -0.125 -0.469; O -0.488 -0.200 2.030; O 2.003 -0.103 0.449; O 0.444 0.063 -2.000; H 0.566 3.083 1.692; H 0.139 -2.571 0.762; H 0.591 -2.506 -0.730; H -2.426 0.650 -0.874; H -2.321 -0.913 -0.942; H -1.350 -0.602 2.239; H 0.169 -0.621 2.613; H 2.557 0.682 0.292; H 2.514 -0.882 0.168; H 1.315 0.403 -2.271; H -0.214 0.436 -2.613", "its_clusters_with_outer_waters": [{"hydrogen_bonds_given_to_the_outer_waters": 11, "hydrogen_bonds_taken_from_them": 1, "ωB97M-V_charge_on_them_e": 0.9, "B3LYP-D4_bonds_to_the_centre_Å": {"O on N of NH₂OH": [1.968], "H₂O": [2.029, 2.049, 2.051, 2.058, 2.062]}, "ωB97M-V_chemical_potential_less_that_with_no_outer_waters_kJ_per_mol": -85.7}], "the_first_cluster's_B3LYP-D4_atoms_Å": "Fe 0.000 0.000 0.000; N -0.668 2.514 1.348; O 0.006 1.950 0.267; H -1.643 2.736 1.053; H -0.710 1.829 2.123; O -0.132 -2.017 -0.348; O -1.984 0.081 -0.557; O -0.527 -0.215 1.968; O 1.958 -0.161 0.508; O 0.516 0.259 -1.975; H -0.160 3.384 1.652; H -0.311 -2.644 0.404; H 0.608 -2.412 -0.896; H -2.490 0.912 -0.368; H -2.590 -0.687 -0.393; H -1.320 -0.780 2.184; H 0.204 -0.462 2.619; H 2.623 0.520 0.213; H 2.429 -1.040 0.560; H 1.481 0.310 -2.277; H 0.009 0.910 -2.485; O 1.919 -3.065 -1.663; H 2.539 -2.940 -0.906; H 2.238 -2.465 -2.354; O 1.809 -3.417 2.812; H 0.904 -3.633 2.472; H 2.071 -4.151 3.387; O 0.870 4.811 1.819; H 1.476 4.779 2.576; H 1.426 4.609 1.034; O 3.711 1.630 -0.415; H 3.216 2.488 -0.445; H 4.554 1.802 0.031; O -3.693 -1.949 -0.021; H -4.624 -1.741 -0.201; H -3.523 -2.788 -0.479; O 3.211 -2.506 0.686; H 4.163 -2.466 0.861; H 2.796 -2.932 1.480; O 1.967 3.687 -0.492; H 1.828 4.124 -1.346; H 1.212 3.058 -0.381; O 3.000 0.414 -2.753; H 3.410 -0.457 -2.873; H 3.442 0.810 -1.965; O -2.548 -1.886 2.460; H -3.125 -1.915 1.660; H -3.132 -1.824 3.231; O 1.319 -0.879 3.711; H 1.582 -1.800 3.468; H 2.120 -0.346 3.585; O -3.168 2.453 0.021; H -3.288 3.035 -0.747; H -4.026 2.449 0.475; O -0.651 -3.675 1.707; H -1.020 -4.539 1.470; H -1.385 -3.167 2.130"}], "run_times": ["a search by a learned potential (OrbMol-v2, with a cheap continuum), with single points by B3LYP-D4 in C-PCM water in PySCF, 4 runs (3 to 24 atoms): 18 to 510 s each on 8 vCPUs (AMD EPYC, Intel Xeon).", "relaxation of the likeliest forms by B3LYP-D4 in C-PCM water, in PySCF, 4 runs (21 to 24 atoms): 373 to 818 s each on 8 vCPUs (AMD EPYC).", "a search by a learned potential (OrbMol-v2, with a cheap continuum), with single points and forces by B3LYP-D4 in C-PCM water in PySCF, 3 runs (22 to 24 atoms): 166 to 530 s each on 8 vCPUs (AMD EPYC).", "relaxation of the likeliest forms by B3LYP-D4 in C-PCM water, in PySCF, 2 runs (3 to 5 atoms): 17 to 33 s each on 4 vCPUs (AMD EPYC).", "vibrations by B3LYP-D4 in C-PCM water, in PySCF, 2 runs (3 to 5 atoms): 5 to 11 s each on 4 vCPUs (AMD EPYC).", "def2-TZVPD single points in PySCF, in four functionals in SMD water, and in ωB97M-V also in C-PCM and a vacuum, 11 runs (3 to 24 atoms): 11 to 1,600 s each on 4 vCPUs (AMD EPYC, Intel Xeon).", "vibrations by B3LYP-D4 in C-PCM water, in PySCF, 4 runs (19 to 24 atoms): 302 to 922 s each on 16 vCPUs (AMD EPYC).", "a search of outer waters by a learned potential (OrbMol-v2, with a cheap continuum), 7 runs (41 to 57 atoms): 557 to 1,110 s each on 32 vCPUs (AMD EPYC).", "relaxation with outer waters by B3LYP-D4 in C-PCM water, in PySCF, 7 runs (41 to 57 atoms): 406 to 1,444 s each on 16 vCPUs (AMD EPYC, Intel Xeon).", "vibrations with outer waters by B3LYP-D4 in C-PCM water, in PySCF, 16 runs (41 to 57 atoms): 809 to 2,462 s each on 32 vCPUs (AMD EPYC, Intel Xeon).", "def2-TZVPD single points in PySCF, in three functionals in SMD water, 3 runs (55 atoms): 1,292 to 1,897 s each on 16 vCPUs (AMD EPYC).", "def2-TZVPD single points in PySCF, in three functionals in SMD water, 3 runs (41 atoms): 702 to 901 s each on 8 vCPUs (AMD EPYC, Intel Xeon).", "a search by a learned potential (OrbMol-v2, with a cheap continuum and a closed-shell stand-in for the centre), with single points and forces by B3LYP-D4 in C-PCM water in PySCF (24 atoms): 419 s on 8 vCPUs (AMD EPYC).", "def2-TZVPD single points in PySCF, in three functionals in SMD water (57 atoms): 978 s on 32 vCPUs (AMD EPYC)."]}